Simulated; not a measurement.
{"formula": "Pt7InSn2Bi2", "space_group": "I4/mmm", "property": "orbital make-up of the electronic states", "method": {"name": "r²SCAN, with Löwdin's projections of the states", "program": "our DFT code", "known_error": "In our tests on 61 crystals, our DFT code and VASP agreed within 0.05 eV on a centre and 1 point on a share nine times in ten, but another choice of orbitals often changes a share by 10 to 60% of itself, and typically moves a centre by 0.1 eV, or by 0.3 for an early metal's d and 0.7 for a metal's p."}, "notes": ["Our DFT code projects the states on free atoms' orbitals, made orthogonal by Löwdin's method, and our own script averages over energy, so counts and shares are approximate.", "A shell's centre is the mean energy of the middle 80% of its filled states, over all its element's atoms, and its marks are the means around their 10% and 90% points. Its count includes its share of the bonds, so a formally empty shell has one too.", "Energies are from the Fermi level, and states are counted down to −12 eV, or −17 for In 5s, In 5p, Sn 5s, Sn 5p, Bi 6s and Bi 6p. A shell may have gaps between its marks, so its centre is a mean and needn't be a level. Weight in a distant band can pull a mark far out, and the centre too.", "Densities of states are of both spins, and are converged to about 5%, except beside narrow peaks and in dips. Those at the Fermi level are averaged over about 0.1 eV, so beside a steep edge they take in its tail.", "The rest of the states lies in shells that aren't named, such as most elements' outer s, or in no orbital, as between the atoms. Most metals' empty p shells aren't projected on, so their neighbours' counts and shares take in part of that weight.", "These states are calculated without spin–orbit coupling, which would split Bi 6p, In 5p, Pt 5d and Sn 5p."], "values": {"filled_shells": {"Pt 5d": {"electrons_per_atom": 9.0, "centre_eV": -3.06, "lower_mark_eV": -5.1, "upper_mark_eV": -1.1}, "In 5s": {"electrons_per_atom": 1.1, "centre_eV": -6.55, "lower_mark_eV": -8.8, "upper_mark_eV": -0.6}, "In 5p": {"electrons_per_atom": 2.1, "centre_eV": -4.39, "lower_mark_eV": -7.3, "upper_mark_eV": -0.9}, "Sn 5s": {"electrons_per_atom": 1.5, "centre_eV": -7.21, "lower_mark_eV": -9.1, "upper_mark_eV": -1.9}, "Sn 5p": {"electrons_per_atom": 2.5, "centre_eV": -3.03, "lower_mark_eV": -6.0, "upper_mark_eV": -0.4}, "Bi 6s": {"electrons_per_atom": 1.9, "centre_eV": -11.05, "lower_mark_eV": -12.5, "upper_mark_eV": -4.7}, "Bi 6p": {"electrons_per_atom": 3.0, "centre_eV": -3.51, "lower_mark_eV": -6.1, "upper_mark_eV": -0.6}}, "states_at_the_fermi_level_per_eV_per_atom": 0.49, "mean_states_per_eV_per_atom_in_ranges_from_the_fermi_level": {"−1.5 to 0 eV": 0.78, "−0.3 to 0 eV": 0.65, "0 to 0.3 eV": 0.39, "0 to 1.5 eV": 0.3}, "shares_at_the_fermi_level_percent": {"Pt 5d": 46, "Bi 6p": 17, "Sn 5p": 16, "In 5s": 4, "In 5p": 3, "Sn 5s": 2, "Bi 6s": 2, "the rest": 11}, "states_at_the_fermi_level_per_eV_per_atom_of_its_element": {"Pt 5d": 0.38, "In 5s": 0.21, "In 5p": 0.2, "Sn 5s": 0.062, "Sn 5p": 0.46, "Bi 6s": 0.053, "Bi 6p": 0.5}}, "structure": {"cell": {"a": 3.963, "c": 32.428}, "sites": [["Pt", "2a", 0, 0, 0], ["Pt", "4e", 0, 0, 0.2002], ["Pt", "8g", 0, 0.5, 0.0642], ["In", "2b", 0, 0, 0.5], ["Sn", "4e", 0, 0, 0.1194], ["Bi", "4e", 0, 0, 0.287]], "relaxed_in": "r²SCAN", "starting_structure": "a calculated one from the Alexandria database"}, "ground_state": {"method": "r²SCAN", "program": "our DFT code", "energy_above_hull_meV_per_atom": 91, "magnetic_order": "none"}, "notes_on_the_results": {"notes": ["Within 1.5 eV of the Fermi level the density of states, per eV and atom and averaged over about 0.1 eV, is highest (0.97) at −1.20 eV. Within 1.5 eV of the Fermi level it is lowest (0.24) at +0.80 eV."]}, "run_times": {"this_property": ["Our DFT code, r²SCAN single point with density of states (12 atoms, 9×9×9 k-mesh, 17×17×17 k-mesh for the density of states): 1.9 min on 16 vCPUs (Intel Xeon)."]}}